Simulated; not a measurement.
{"formula": "RbPuSn2F8", "space_group": "P2/m", "property": "orbital make-up of the electronic states", "method": {"name": "r²SCAN+rVV10, with Löwdin's projections of the states", "program": "our DFT code", "known_error": "In our tests on 61 crystals, our DFT code and VASP agreed within 0.05 eV on a centre and 1 point on a share nine times in ten, but another choice of orbitals often changes a share by 10 to 60% of itself, and typically moves a centre by 0.1 eV, or by 0.3 for an early metal's d and 0.7 for a metal's p."}, "notes": ["Our DFT code projects the states on free atoms' orbitals, made orthogonal by Löwdin's method, and our own script averages over energy, so counts and shares are approximate.", "A shell's centre is the mean energy of the middle 80% of its filled states, over all its element's atoms, and its marks are the means around their 10% and 90% points. Its count includes its share of the bonds, so a formally empty shell has one too.", "What a shell has below the lowest energy that is counted, as in the 2s bands of N, O and F, is left out, so its count can be short.", "Energies are from the valence-band top, and states are counted down to −12 eV, or −17 for Rb 4p and Sn 5s. A shell may have gaps between its marks, so its centre is a mean and needn't be a level. Weight in a distant band can pull a mark far out, and the centre too.", "In reality the 5f states of Pu are much changed by spin–orbit coupling and by correlation, which are left out, so their figures are only a rough guide.", "The shares of the highest filled and the lowest empty state are means over any states that are degenerate with them. Those within 0.3 eV can differ, since a flatter band nearby can outweigh that state.", "The rest of the states lies in shells that aren't named, such as most elements' outer s, or in no orbital, as between the atoms. Most metals' empty p shells aren't projected on, so their neighbours' counts and shares take in part of that weight.", "The d shell of Pu is wide enough to take in part of the neighbours' states, so its weight in the filled states can be too high.", "These states are calculated without spin–orbit coupling, which would split Rb 4p and Sn 5p.", "The remaining notes are on the crystal's structure and ground state.", "A partly filled 5f shell has several states in r²SCAN, and a calculation can end in one that is up to 0.1 eV per atom above the lowest, with another gap and another ranking of the magnetic orders.", "r²SCAN puts the filled 5f levels of plutonium too high and the empty ones too low, so the real gap may be much wider than r²SCAN's, as it was by 1.5 to 2 eV in our tests of three dioxides.", "With spin–orbit coupling a gap in r²SCAN+rVV10 is usually too narrow, so it needn't be nearer the real one than the gap without.", "r²SCAN+rVV10 can choose the wrong magnetic order, or give one to a crystal that really has none."], "caution": "The crystal's structure or ground state is in some doubt; see the notes after the results.", "structure": {"cell": {"a": 6.319, "b": 4.245, "c": 7.691, "beta": 93.13}, "sites": [["Rb", "1a", 0, 0, 0], ["Pu", "1c", 0, 0, 0.5], ["Sn", "2n", 0.4531, 0.5, 0.748], ["F", "2m", 0.2464, 0, 0.3057], ["F", "2m", 0.2986, 0, 0.7293], ["F", "2n", 0.1076, 0.5, 0.6396], ["F", "2n", 0.2972, 0.5, 0.9803]], "relaxed_in": "r²SCAN+rVV10", "starting_structure": "a calculated one from the Alexandria database"}, "values": {"filled_shells": {"Rb 4p": {"electrons_per_atom": 6.0, "centre_eV": -10.86, "lower_mark_eV": -11.0, "upper_mark_eV": -10.3}, "Pu 6d": {"electrons_per_atom": 1.0, "centre_eV": -6.46, "lower_mark_eV": -8.4, "upper_mark_eV": -4.9}, "Pu 5f": {"electrons_per_atom": 5.2, "centre_eV": -0.4, "lower_mark_eV": -2.7, "upper_mark_eV": 0.0}, "Sn 5s": {"electrons_per_atom": 1.7, "centre_eV": -5.23, "lower_mark_eV": -9.2, "upper_mark_eV": -2.1}, "Sn 5p": {"electrons_per_atom": 0.8, "centre_eV": -5.73, "lower_mark_eV": -7.5, "upper_mark_eV": -2.5}, "F 2p": {"electrons_per_atom": 5.6, "centre_eV": -5.86, "lower_mark_eV": -7.6, "upper_mark_eV": -4.8}}, "shares_within_0.3_eV_of_the_valence_band_top_percent": {"Pu 5f": 97, "F 2p": 2, "the rest": 1}, "shares_within_0.3_eV_of_the_conduction_band_bottom_percent": {"Pu 5f": 93, "F 2p": 3, "Sn 5p": 1, "the rest": 2}, "shares_of_the_highest_filled_state_percent": {"Pu 5f": 97, "F 2p": 2, "the rest": 1}, "shares_of_the_lowest_empty_state_percent": {"Pu 5f": 91, "Sn 5p": 4, "F 2p": 3, "the rest": 3}, "other_spins_edge_below_the_valence_band_top_eV": 1.79, "other_spins_edge_above_the_conduction_band_bottom_eV": 0.57, "top_and_bottom_have_opposite_spins": false}, "ground_state": {"method": "r²SCAN+rVV10", "program": "our DFT code", "energy_above_hull_meV_per_atom": 81, "magnetic_order": "ferromagnetic", "kind_of_order_is_decided_in_this_method": false}, "notes_on_the_results": {"notes": ["The highest energy at which Rb 4p holds most of the states is −10.74 eV, and the next band begins 1.15 eV above that.", "The remaining notes are on the crystal's structure and ground state.", "The crystal's relaxation moved far from the starting structure.", "The ground state's moments on plutonium are the spins alone, without the orbital moments that spin–orbit coupling brings. The real moments on plutonium, and their order, may be quite different, or they may vanish.", "The magnetic order is undecided, since the lowest states are too close to rank with confidence.", "The gap depends on the order: in r²SCAN+rVV10 and on the same k-points, another state, with opposed spins and no net moment, has a gap that is 0.08 eV wider."]}, "run_times": {"this_property": ["Our DFT code, r²SCAN+rVV10 single point with density of states (12 atoms, 96 k-points, 936-point k-mesh for the density of states, spin-polarised): 68 s on 16 vCPUs (Intel Xeon)."]}}